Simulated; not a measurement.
{"formula": "KLiIn2Br8", "space_group": "I-4m2", "property": "refractive index and optical absorption", "method": {"name": "r²SCAN+rVV10 by independent particles, moved to HSE06's gap, without excitons, local fields, phonons or spin–orbit coupling", "program": "dft", "known_error": "In our tests on 54 crystals with direct gaps over 1.2 eV, it missed the refractive index measured below the gap by 3% on average, while Abbe numbers were about a quarter too high, and absorption near the edge was often only half the measured."}, "notes": ["The onsets share the error of HSE06's gap. In our tests on 31 oxides and halides of Zn, Cd, Ga, In, Ge, Sn or Sb, HSE06's gap was nearly always narrower than the measured one, by 0.55 eV on average.", "The remaining notes are on the crystal's structure and ground state.", "The gap of a halide in r²SCAN+rVV10 is typically 25 to 35% too narrow, by our tests."], "caution": "Some of these results are doubtful; see the notes after them.", "values": {"refractive_index_at_long_wavelengths": 1.77, "electronic_permittivity": 3.13, "refractive_index_at_589_nm": 1.82, "refractive_index_at_589_nm_by_polarisation": {"across c": 1.78, "along c": 1.9}, "birefringence_at_long_wavelengths": 0.1, "birefringence_at_589_nm": 0.119, "abbe_number": 22, "onset_of_direct_absorption_at_1_per_μm_eV": 3.94, "onset_above_band_gap_eV": 0.03, "onset_of_direct_absorption_at_10_per_μm_eV": 4.53, "direct_absorption_at_589_nm_per_μm": 0, "efficiency_of_an_ideal_solar_cell_0.5_μm_thick_by_direct_absorption_percent": 0.1}, "structure": {"cell": {"a": 10.038, "c": 8.626}, "sites": [["K", "2a", 0, 0, 0], ["Li", "2c", 0, 0.5, 0.25], ["In", "2b", 0, 0, 0.5], ["In", "2d", 0, 0.5, 0.75], ["Br", "8i", 0.1991, 0, 0.6779], ["Br", "8i", 0.3136, 0, 0.0564]], "relaxed_in": "r²SCAN+rVV10", "starting_structure": "a calculated one from the Alexandria database"}, "ground_state": {"method": "r²SCAN+rVV10", "program": "dft", "energy_above_hull_meV_per_atom": 112, "magnetic_order": "none"}, "notes_on_the_results": {"notes": ["Every transition is moved up by 0.64 eV, which makes the least direct gap 3.92 eV, as in HSE06. That is also its band gap.", "The transition across r²SCAN+rVV10's least direct gap, at Γ, is allowed: its Kane energy 2|p|²/m is 2.63 eV, as a mean over polarisations (0.00 across c and 7.9 along c).", "Some polarisation reaches 1 per μm at 3.92 eV, and at 4.12 eV all of them do, a spread of 0.21 eV. By axis, it is first reached at 4.12 eV across c and 3.92 eV along c.", "Up to 11 eV, the mean ε₂, smoothed by 0.1 eV, has 5 peaks, of which the lowest in energy and the most prominent are 2.3 at 4.7 eV, 2.4 at 5.2 eV, 4.2 at 7.5 eV and 4.1 at 9.9 eV.", "Spin–orbit coupling, which is left out, narrows the least direct gap by 0.12 eV, and may move the onsets by as much.", "The remaining notes are on the crystal's structure and ground state.", "The crystal's relaxation moved far from the starting structure.", "The crystal's strongest bonds, judged by their lengths, formed chains before its relaxation, and now form a three-dimensional network."]}, "run_times": {"this_property": ["HSE06 single point with band energies (12 atoms, 3×3×3 k-mesh, bands at 6 k-points): 30 s on 16 vCPUs (Intel Xeon).", "r²SCAN+rVV10 single point with independent-particle optics (12 atoms, 45 k-points, 121 bands, k·p interpolation between the k-points): 24 s on 4 vCPUs (AMD EPYC).", "r²SCAN+rVV10 single point with independent-particle optics (12 atoms, 45 k-points, 1 k-point for the optics, 30 empty bands): 16 s on 4 vCPUs (AMD EPYC).", "Together these used 11 vCPU-minutes."]}}